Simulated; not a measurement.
{"formula": "ZnGaON", "space_group": "P3m1", "property": "orbital make-up of the electronic states", "method": {"name": "r²SCAN, with Löwdin's projections of the states", "program": "our DFT code", "known_error": "In our tests on 61 crystals, our DFT code and VASP agreed within 0.05 eV on a centre and 1 point on a share nine times in ten, but another choice of orbitals often changes a share by 10 to 60% of itself, and typically moves a centre by 0.1 eV, or by 0.3 for an early metal's d and 0.7 for a metal's p."}, "notes": ["Our DFT code projects the states on free atoms' orbitals, made orthogonal by Löwdin's method, and our own script averages over energy, so counts and shares are approximate.", "A shell's centre is the mean energy of the middle 80% of its filled states, over all its element's atoms, and its marks are the means around their 10% and 90% points. Its count includes its share of the bonds, so a formally empty shell has one too.", "What a shell has below the lowest energy that is counted, as in the 2s bands of N, O and F, is left out, so its count can be short.", "In our tests against measurement (in arXiv:1505.05245 and arXiv:2007.11150), r²SCAN put the d states of Zn and Cd 1.6 to 3.2 eV too high.", "Energies are from the valence-band top, and states are counted down to −12 eV, or −17 for Zn 3d and Ga 4s. A shell may have gaps between its marks, so its centre is a mean and needn't be a level. Weight in a distant band can pull a mark far out, and the centre too.", "The shares of the highest filled and the lowest empty state are means over any states that are degenerate with them. Those within 0.3 eV can differ, since a flatter band nearby can outweigh that state.", "The remaining notes are on the crystal's structure and ground state.", "The gap of an oxide of Zn, Cd, In or tetravalent Sn in r²SCAN is often half the real one."], "caution": "Some of these results are doubtful; see the notes after them.", "structure": {"cell": {"a": 6.453, "c": 10.383}, "sites": [["Zn", "1a", 0, 0, 0], ["Zn", "1b", "1/3", "2/3", 0.2636], ["Zn", "3d", 0.495, 0.505, 0.5203], ["Zn", "3d", 0.8291, 0.1709, 0.7664], ["Ga", "1a", 0, 0, 0.5094], ["Ga", "1b", "1/3", "2/3", 0.7604], ["Ga", "3d", 0.5055, 0.4945, 0.0015], ["Ga", "3d", 0.8358, 0.1642, 0.2509], ["O", "1a", 0, 0, 0.8085], ["O", "1b", "1/3", "2/3", 0.0708], ["O", "3d", 0.5079, 0.4921, 0.3136], ["O", "3d", 0.8398, 0.1602, 0.5585], ["N", "1a", 0, 0, 0.3205], ["N", "1b", "1/3", "2/3", 0.5727], ["N", "3d", 0.4947, 0.5053, 0.8215], ["N", "3d", 0.83, 0.17, 0.0708]], "relaxed_in": "r²SCAN", "starting_structure": "a calculated one from the Open Quantum Materials Database"}, "values": {"filled_shells": {"Zn 3d": {"electrons_per_atom": 9.9, "centre_eV": -5.93, "lower_mark_eV": -7.4, "upper_mark_eV": -3.8}, "Ga 4s": {"electrons_per_atom": 0.7, "centre_eV": -7.85, "lower_mark_eV": -15.2, "upper_mark_eV": -4.1}, "Ga 4p": {"electrons_per_atom": 0.9, "centre_eV": -4.92, "lower_mark_eV": -7.6, "upper_mark_eV": -2.2}, "O 2p": {"electrons_per_atom": 5.2, "centre_eV": -5.12, "lower_mark_eV": -7.8, "upper_mark_eV": -2.4}, "N 2p": {"electrons_per_atom": 4.5, "centre_eV": -3.41, "lower_mark_eV": -6.8, "upper_mark_eV": -1.1}}, "shares_within_0.3_eV_of_the_valence_band_top_percent": {"N 2p": 66, "O 2p": 14, "Zn 3d": 13, "Ga 4p": 2, "the rest": 4}, "shares_within_0.3_eV_of_the_conduction_band_bottom_percent": {"Ga 4s": 21, "N 2p": 18, "O 2p": 6, "Ga 4p": 5, "Zn 3d": 3, "the rest": 47}, "shares_of_the_highest_filled_state_percent": {"N 2p": 67, "O 2p": 14, "Zn 3d": 14, "Ga 4p": 2, "the rest": 3}, "shares_of_the_lowest_empty_state_percent": {"Ga 4s": 28, "Ga 4p": 5, "N 2p": 3, "O 2p": 2, "Zn 3d": 1, "the rest": 62}}, "ground_state": {"method": "r²SCAN", "program": "our DFT code", "energy_above_hull_meV_per_atom": 93, "magnetic_order": "none"}, "notes_on_the_results": {"notes": ["The rest of the states lies in shells that aren't named, such as most elements' outer s, or in no orbital, as between the atoms. At the conduction-band bottom it is so large that the named shells are a poor description. Most metals' empty p shells aren't projected on, so their neighbours' counts and shares take in part of that weight.", "The remaining notes are on the crystal's structure and ground state.", "The crystal lies 93 meV per atom above another structure of this formula, one from our own calculations in space group P3m1 too but with its atoms arranged differently."]}, "run_times": {"this_property": ["Our DFT code, r²SCAN single point with density of states (32 atoms, 196 k-points, 600-point k-mesh for the density of states): 84 s on 16 vCPUs (AMD EPYC)."]}}